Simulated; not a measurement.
{"property": "binding of a point defect to a dislocation", "host": "Si", "host_structure": "diamond-cubic", "dislocation": "90° Shockley partial", "burgers_vector": "1/6⟨112⟩, 2.22 Å long", "line": "⟨110⟩", "glide_plane": "{111}", "form": "glide set, with the double-period reconstruction", "defect": "Al in place of Si", "series": ["Substitutes for Si, and its vacancy, at the 90° Shockley partial (double period) in Si, by defect", "Al in place of Si at the dislocations of Si, by dislocation", "Substitutional Al at the 90° Shockley partial (double period) in diamond-cubic elements, by host"], "definition": "The defect's energy in the perfect crystal less that at its best place found at the core, each over the same cell without it, so that a positive value means attraction. The defect is defined by the atoms added and removed, and may take any shape. The main value has the Fermi level at the middle of each method's own gap, and on each side the charge that HSE06 makes stable there, among those found. The cores' own bands keep their filling.", "cell": "A periodic cell of 576 atoms, 15.4 Å long along the line, has two straight dislocations of opposite sign, joined by a ribbon of intrinsic stacking fault. Each lies 19 Å from the nearest other, and the cell was strained to cancel its mean stress, except along the line. One dislocation takes the defect.", "method": "Plane-wave PAW DFT in our DFT code, at 0 K, with no vibrations or spin–orbit coupling. Every run has a cutoff of 330 eV (the middle of its fade, and below the program's default for many elements) and Gaussian smearing of 0.01 eV. r²SCAN relaxed the structures, at its own lattice. The values in HSE06 and a dielectric-dependent r²SCAN hybrid (8.5% exact exchange, which is 1/ε∞ in r²SCAN) are single points on those. Each supercell's energy follows our DFT code's search for lower electronic states, magnetic ones included. The reference is a perfect supercell of 576 atoms with the same length along the line. Forces are under 0.02 eV/Å, at the k-point (¼, ¼, ¼). Charged cells have Kumagai and Oba's correction, with r²SCAN's static permittivity (a mean of 11.7), and the two cells are aligned by the potential at the atoms farthest from the cores. A charge counts only where our own test finds its carriers bound to the defect, and not spread through the cell or along a core. A carrier that only a hybrid's own relaxation would trap is missed.", "search": "At the core the learned potential PET-MAD made 79 relaxations, from unlike sites and from random leaps. At each charge of the main search another learned potential relaxed 59 starts. DFT relaxed 14 structures: the lowest of those and some sites picked for their strain or bonding, and at other charges its own lowest and some with a bond opened. The perfect crystal was searched likewise, with 3 in DFT.", "known_errors": "This kind of calculation missed its small check against measurements. In Si, r²SCAN binds neutral O 44% and neutral B 90% more strongly than measured, and neutral Au 53% more weakly, though measurements average over sites. A weaker check of sites, mostly against images of nitride alloys, passed with 9 of 10: in eight cases in GaN, AlN and diamond (four from one experiment) r²SCAN puts the solute on the observed side of the core, as its size alone would, and in GaN it picks the dislocation that gathers more Al, but not the one that gathers more Mg. Binding energies in other hosts, and the charge levels, are unchecked. In 15 repeats, a cell with 1.8 times the atoms changed r²SCAN's binding by 0.025 eV (3%) on average, and by up to 0.08 eV (20%) for a charged dopant in GaAs. In 5, a longer line changed it by 0.016 eV (1%) on average. In 29 random cases, two searches from different seeds, one twice as wide and neither with exchanges of atoms, gave main values within 0.05 eV in 25. For a vacancy and an interstitial in SiC they differed by 0.6 and 0.7 eV (19 and 66%). In 6 cases the energy at some charge differed by over 0.1 eV, so the other charges and the levels are less sure. On 67 bindings in 14 semiconductors, r²SCAN in VASP differed by 0.024 eV (2%) on average, and at most by 0.18 eV (43%), for Cu in InP. That leaves out five in which VASP ended in another spin state, and those in which it gave no value. In 58 tests of r²SCAN, PBEsol and RPBE on small cells, these settings gave forces within 0.5% of those at 600 eV with the default cores.", "charge": {"at_the_core": -1, "in_the_perfect_crystal": -1}, "binding_energy_eV": {"r²SCAN": 0.49, "HSE06": 0.51, "dielectric-dependent r²SCAN hybrid": 0.5}, "agreement": "All find attraction. They span 0.02 eV, or 4% of their mean size.", "by_charge": {"+1": {"r²SCAN at the core": "leaves holes in a band", "r²SCAN in the perfect crystal": "leaves holes in a band"}, "0": {"r²SCAN at the core": "leaves holes in a band", "r²SCAN in the perfect crystal": "leaves holes in a band"}, "−1": {"r²SCAN at the core": "4 Si at 2.44–2.51 Å, 0.0 μB", "r²SCAN in the perfect crystal": "4 Si at 2.41–2.42 Å, 0.0 μB", "binding_eV": {"r²SCAN": 0.49, "HSE06": 0.51}}}, "charge_levels": {"about": "Transitions between the charges that count, in eV above the perfect crystal's valence edge, so with no shallow, hydrogen-like ones. HSE06 has only the charges that r²SCAN makes stable in or near its gap, at the core or in the crystal. The core's are given only within the window in which the clean core stays neutral, as judged by the clean array's bands and by opening a bond to trap two carriers.", "r²SCAN": {"crystal's_gap": 0.77, "in_the_perfect_crystal": "none found", "window": [0.07, 0.59], "at_the_core": "none found", "binding_eV_with_the_Fermi_level_at_the_window's_ends": [0.49, 0.49]}, "HSE06": {"crystal's_gap": 1.15, "in_the_perfect_crystal": "none found", "window": [0.09, 0.97], "at_the_core": "none found", "binding_eV_with_the_Fermi_level_at_the_window's_ends": [0.51, 0.51]}}, "by_place": {"about": "r²SCAN's binding at each unlike place that it relaxed, with the charge −1 there and in the perfect crystal.", "columns": ["x from the core's middle (Å)", "y", "the clean site's volume (% over the crystal's)", "nearest atoms", "binding (eV)"], "rows": [[2.2, 3.5, 6.6, "4 Si at 2.44–2.51 Å", 0.49], [-1.2, 3.5, 4.6, "4 Si at 2.41–2.50 Å", 0.45], [0.1, 2.8, 6.6, "4 Si at 2.44–2.48 Å", 0.41], [-0.6, -0.4, 0.8, "4 Si at 2.40–2.50 Å", 0.3], [0.6, -0.4, 0.0, "4 Si at 2.39–2.49 Å", 0.25], [-11.0, -8.9, 0.1, "4 Si at 2.41–2.42 Å", 0.01, "between the dislocations"], [-2.2, -3.6, -5.9, "4 Si at 2.37–2.40 Å", -0.34]]}, "structures_in_r²SCAN": {"about": "Of the main states. Atoms are given in Å from the guest, with z along the line, and at the core y normal to {111}. The crystal's nearest neighbours are 2.36 Å apart. A Löwdin charge depends on its basis, and suits only a comparison of the two places.", "clean_core": {"period_ang": 7.7, "in_7.70_ang_of_line": {"rings_of_3_4_5_or_7_atoms": {"5": 4, "7": 8}, "atoms_without_their_four_usual_neighbours": {}}, "shortest_and_longest_bonds_ang": {"Si–Si": [2.31, 2.46]}, "least_and_greatest_bond_angle_deg": [94, 134]}, "at_the_core": {"ang_from_the_core's_middle": 4.1, "side": "away from the extra half-plane (stretched)", "clean_site's_Voronoi_volume_percent_over_the_crystal's": 6.6, "clean_site's_neighbours": {"Si": 4}, "electron's_potential_energy_at_the_clean_site_over_the_far_atoms'_eV": -0.35, "nearest_atoms": "4 Si at 2.44–2.51 Å", "ang_off_its_site": 0.03, "host_atoms_that_moved_over_0.3_bonds": 0, "Lowdin_charge_e": 0.04, "moment_added_to_the_cell_muB": 0.0, "charge_correction_eV": 0.06, "atoms": ["Al 0.00 0.00 0.00", "Si 1.31 -0.67 1.94", "Si 1.34 -0.68 -1.95", "Si 0.00 2.48 -0.01", "Si -2.39 -0.76 0.11", "Si 1.56 -3.02 1.76", "Si 0.17 0.14 -3.85", "Si 0.16 0.13 3.87", "Si -3.40 0.06 -1.87", "Si -1.10 3.29 1.92", "Si -1.10 3.31 -1.92", "Si -3.42 0.05 2.05", "Si 2.24 3.31 -0.01", "Si 3.51 0.16 1.93", "Si 0.64 -3.95 -0.27", "Si 3.52 0.18 -1.94", "Si 1.82 -3.00 -2.05"]}, "in_the_perfect_crystal": {"nearest_atoms": "4 Si at 2.41–2.42 Å", "ang_off_its_site": 0.0, "host_atoms_that_moved_over_0.3_bonds": 0, "Lowdin_charge_e": 0.04, "moment_added_to_the_cell_muB": 0.0, "charge_correction_eV": 0.06, "atoms": ["Al 0.00 0.00 0.00", "Si 1.14 -0.81 1.97", "Si 1.14 -0.81 -1.97", "Si -2.28 -0.81 0.00", "Si 0.00 2.42 0.00", "Si 0.01 -0.01 3.86", "Si 0.01 -0.01 -3.86", "Si -2.25 -3.15 0.00", "Si -3.36 -0.01 1.92", "Si 2.22 3.17 0.00", "Si -1.11 3.17 1.92", "Si 1.12 -3.15 1.94", "Si 3.34 -0.01 1.94", "Si 1.12 -3.15 -1.95", "Si -3.36 -0.01 -1.92", "Si 3.34 -0.01 -1.95", "Si -1.11 3.17 -1.92"]}}, "run_times": ["r²SCAN relaxation of the host alone in the dipole's cell, with a search for lower electronic states, in our DFT code (576 atoms): 339 s on 32 vCPUs (AMD EPYC).", "a search of a defect's sites and shapes, with the learned potential PET-MAD, 2 runs (576 atoms): 217 to 324 s each on 16 vCPUs (AMD EPYC).", "r²SCAN relaxation of the defect in the dipole's cell, with a search for lower electronic states, in our DFT code, 14 runs (576 atoms): 441 to 1,519 s each on 32 vCPUs (AMD EPYC, Intel Xeon).", "relaxations with a learned potential, and not DFT, 6 runs (576 atoms): 3 to 11 s each on one shared H100.", "HSE06 single point of the defect in the dipole's cell, with a search for lower electronic states, in our DFT code (576 atoms): 49 s on one H200.", "HSE06 single point of the host alone in the dipole's cell, with a search for lower electronic states, in our DFT code (576 atoms): 44 s on one H200.", "r²SCAN relaxation of carriers that the clean core traps, in the dipole's cell, with a search for lower electronic states, in our DFT code, 2 runs (576 atoms): 328 to 339 s each on 32 vCPUs (AMD EPYC).", "dielectric-dependent r²SCAN hybrid single point of the defect in the dipole's cell, with a search for lower electronic states, in our DFT code (576 atoms): 65 s on one H200.", "dielectric-dependent r²SCAN hybrid single point of the host alone in the dipole's cell, with a search for lower electronic states, in our DFT code (576 atoms): 54 s on one H200.", "r²SCAN relaxation of the host alone in the perfect supercell, with a search for lower electronic states, in our DFT code (576 atoms): 321 s on 32 vCPUs (AMD EPYC).", "r²SCAN relaxation of the defect in the perfect supercell, with a search for lower electronic states, in our DFT code, 3 runs (576 atoms): 478 to 1,594 s each on 32 vCPUs (AMD EPYC).", "HSE06 single point of the defect in the perfect supercell, with a search for lower electronic states, in our DFT code (576 atoms): 44 s on one H200.", "HSE06 single point of the host alone in the perfect supercell, with a search for lower electronic states, in our DFT code (576 atoms): 47 s on one H100.", "dielectric-dependent r²SCAN hybrid single point of the defect in the perfect supercell, with a search for lower electronic states, in our DFT code (576 atoms): 55 s on one H200.", "dielectric-dependent r²SCAN hybrid single point of the host alone in the perfect supercell, with a search for lower electronic states, in our DFT code (576 atoms): 56 s on one H200."]}